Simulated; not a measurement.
{"formula": "RbNa2B6O10Br", "space_group": "Pnma", "property": "band gap", "method": {"name": "HSE06, without phonons or spin–orbit coupling, but for the values that name the coupling", "program": "dft"}, "notes": ["The change that spin–orbit coupling makes to the gap is from HSE06 made self-consistent with it."], "structure": {"cell": {"a": 12.754, "b": 9.521, "c": 8.488}, "sites": [["Rb", "4a", 0, 0, 0], ["Na", "4b", 0, 0, 0.5], ["Na", "4c", 0.2018, 0.25, 0.248], ["B", "4c", 0.17, 0.25, 0.6089], ["B", "4c", 0.4744, 0.25, 0.8021], ["B", "8d", 0.1926, 0.6134, 0.2808], ["B", "8d", 0.235, 0.0116, 0.5333], ["O", "4c", 0.0804, 0.25, 0.7106], ["O", "4c", 0.2692, 0.25, 0.7067], ["O", "8d", 0.0785, 0.6252, 0.3017], ["O", "8d", 0.1719, 0.126, 0.5051], ["O", "8d", 0.2089, 0.4992, 0.1699], ["O", "8d", 0.2468, 0.5932, 0.4274], ["Br", "4c", 0.444, 0.25, 0.2275]], "relaxed_in": "r²SCAN", "starting_structure": "a measured one from the Crystallography Open Database"}, "values": {"band_gap_eV": 6.39, "gap_type": "direct", "valence_top_at": "Γ", "conduction_bottom_at": "Γ", "least_direct_gap_eV": 6.39, "band_gap_with_spin_orbit_eV": 6.25, "least_direct_gap_with_spin_orbit_eV": 6.25}, "ground_state": {"method": "r²SCAN", "program": "dft", "energy_above_hull_meV_per_atom": 0, "band_gap_eV": 5.67, "magnetic_order": "none"}, "notes_on_the_results": {"on_the_method": {"known_error": "In our tests on 19 crystals other than halides to which it gave over 6 eV, HSE06 missed the measured gap, mostly an edge of absorption, by 0.65 eV on average, and was usually too narrow."}}, "run_times": {"this_property": ["HSE06 single point with band energies (80 atoms, 4 k-points, bands at 4 k-points): 61 s on 32 vCPUs (Intel Xeon).", "r²SCAN+SOC single point with band energies (80 atoms, 8 k-points, with a search for the band edges over many further k-points): 96 s on 16 vCPUs (Intel Xeon).", "HSE06+SOC single point (80 atoms, 4 k-points): 4.5 min on 32 vCPUs (Intel Xeon).", "Together these used 3.4 vCPU-hours."]}}